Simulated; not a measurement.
{"formula": "Rb4AuHBr2", "space_group": "P2/m", "property": "electric field gradients and quadrupole couplings", "method": {"name": "r²SCAN+rVV10", "program": "dft", "known_error": "These runs use's own PAW data, which differ from the ground state's."}, "notes": ["The gradients are for atoms at rest. Vzz is the tensor's principal value of largest size. A coupling is the size of eQVzz/h, for the isotope's tabulated quadrupole moment Q (Stone, IAEA, INDC(NDS)-0833, 2021). A site's number counts its element's sites in the structure's order.", "Spin–orbit coupling is left out, which can move the gradients at and beside Au. In our tests it moved some heavy elements' by next to nothing, and Bi's in Bi₂Se₃ by over half.", "Our tests had no ²H.", "The remaining notes are on the crystal's structure and ground state.", "In our tests on compounds of Rh, Ir, Pd, Pt or Au with oxygen or a halogen, the gap in r²SCAN+rVV10 was typically 30 to 50% narrower than HSE06's, which may itself be too wide.", "With spin–orbit coupling a gap in r²SCAN+rVV10 is usually too narrow, so it needn't be nearer the real one than the gap without."], "caution": "Some of these results are doubtful; see the notes after them.", "values": {"sites": {"Rb1": {"Vzz_1e21_V_per_m2": -0.25, "asymmetry": 0.33, "isotope": "87Rb", "quadrupole_coupling_size_MHz": 0.803, "highest_NQR_line_MHz": 0.409}, "Rb2": {"Vzz_1e21_V_per_m2": -0.29, "asymmetry": 0.54, "isotope": "87Rb", "quadrupole_coupling_size_MHz": 0.937, "highest_NQR_line_MHz": 0.491}, "Au": {"Vzz_1e21_V_per_m2": 1.95, "asymmetry": 0.63, "Vzz_axis": "at 45° to its shortest bond (to Rb)", "isotope": "197Au", "quadrupole_coupling_size_MHz": 25.8, "highest_NQR_line_MHz": 13.7}, "H": {"Vzz_1e21_V_per_m2": -0.007, "asymmetry": 0.1, "isotope": "2H", "quadrupole_coupling_size_MHz": 0.0005, "highest_NQR_line_MHz": 0.0004}, "Br1": {"Vzz_1e21_V_per_m2": -1.27, "asymmetry": 0.64, "isotope": "79Br", "quadrupole_coupling_size_MHz": 9.47, "highest_NQR_line_MHz": 5.05}, "Br2": {"Vzz_1e21_V_per_m2": 1.29, "asymmetry": 0.83, "isotope": "79Br", "quadrupole_coupling_size_MHz": 9.62, "highest_NQR_line_MHz": 5.33}}}, "structure": {"cell": {"a": 8.204, "b": 4.713, "c": 8.219, "beta": 109.2}, "sites": [["Rb", "2m", 0.2331, 0, 0.7323], ["Rb", "2n", 0.2407, 0.5, 0.2613], ["Au", "1a", 0, 0, 0], ["H", "1f", 0, 0.5, 0.5], ["Br", "1e", 0.5, 0.5, 0], ["Br", "1g", 0.5, 0, 0.5]], "relaxed_in": "r²SCAN+rVV10", "starting_structure": "a calculated one from the Alexandria database"}, "ground_state": {"method": "r²SCAN+rVV10", "program": "dft", "energy_above_hull_meV_per_atom": 58, "magnetic_order": "none"}, "notes_on_the_results": {"notes": ["By Löwdin's projections in the DFT code, Au's d orbitals hold 9.96 electrons, and dxy + dx²−y² − (dxz + dyz)/2 − dz² is 0.00, with z along the axis of Vzz. These counts move charge from anions to cations, so they compare only between sites with like neighbours, and to about 0.03 electron. A positive imbalance makes Vzz more positive, but uneven p orbitals, which aren't counted, often outweigh it.", "The gradient at Au is less sure than the known error says. Those of linear gold(I) were 11 to 38% too small, and those of square-planar gold(III) up to 1.9 mm/s off, most of all where the measured one is near zero.", "Where the asymmetry is near 1, Vzz's sign and axis say little."]}, "run_times": {"this_property": ["r²SCAN+rVV10 single point with electric field gradients (8 atoms, 120 k-points): 26 s on 4 vCPUs (Intel Xeon).", "r²SCAN+rVV10 single point (8 atoms, 120 k-points): 34 s on 4 vCPUs (Intel Xeon).", "Together these used 4.0 vCPU-minutes."]}}